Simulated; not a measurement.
{"formula": "BaSrZn2Ge2", "space_group": "P-3m1", "property": "optical response and colour of a metal", "method": {"name": "r²SCAN", "program": "dft", "known_error": "In our tests on 21 metals, its reflectance near 633 nm missed the measured one by 4 percentage points in the median, but by 19 to 28 in copper, TiN and AuAl₂, and in an earlier test by 38 in VN."}, "notes": ["The spectrum is that of independent particles, without local fields or spin–orbit coupling. The free electrons' damping isn't calculated, but taken as 0.1 eV. The transitions between bands are smeared by 0.1 eV, and their lifetimes, which would smooth peaks and dips, are left out.", "A reflectance is a flat surface's at normal incidence, and the colour is that of its mirror reflection in daylight. They and ε are means over polarisations. The film is free-standing and has that mean ε, and the sunlight is AM1.5G. The sphere is far smaller than the wavelength, and a value for a range is a mean over photon energy. The dip is the lowest clear local minimum from 390 to 750 nm, and its place is only rough.", "The lowest plasmon is taken as the first energy at which ε₁ rises through zero with an ε₂ under 2, or under 5 if that zero is sharp. The strongest peak of energy loss can lie far higher. Over 8 eV ε₁ often grazes zero, so the plasmon can be many eV wide, and another zero could have counted. Its energy hasn't been tested against measurement."], "structure": {"cell": {"a": 4.38, "c": 9.38}, "sites": [["Ba", "1a", 0, 0, 0], ["Sr", "1b", 0, 0, 0.5], ["Zn", "2d", "1/3", "2/3", 0.2637], ["Ge", "2d", "1/3", "2/3", 0.7394]], "relaxed_in": "r²SCAN", "starting_structure": "a calculated one from the Open Quantum Materials Database"}, "values": {"unscreened_plasma_energy_of_free_electrons_eV": 1.75, "least_unscreened_plasma_energy_over_polarisations_eV": 0.9, "polarisation_of_plasmon_and_onset": "across c", "lowest_plasmon_eV": 11.22, "interband_onset_eV": null, "reflectance_percent": {"450 nm": 34, "550 nm": 48, "633 nm": 50, "650 nm": 50}, "permittivity_at_633_nm": {"ε1": 4.1, "ε2": 20}, "dip_in_reflectance": {"wavelength_nm": 440, "reflectance_percent": 34}, "interband_ε2": {"0.5 eV": 8.6, "0.75 eV": 10, "1 eV": 7.8, "1.25 eV": 11, "1.5 eV": 20, "2 eV": 19, "3 eV": 11, "5 eV": 7.2}, "colour_CIELAB": {"L*": 74, "a*": -2, "b*": 13, "C*": 13}, "sunlight_absorbed_by_an_opaque_piece_percent": 56, "daylight_through_a_10_nm_film_percent": 29, "width_of_hyperbolic_range_eV": 0.0, "absorption_of_a_small_sphere_in_water_um2_per_um3": {"400 to 700 nm": 15, "700 to 1350 nm": 3.3}, "mean_interband_ε2_from_800_to_2500_nm": 11}, "ground_state": {"method": "r²SCAN", "program": "dft", "energy_above_hull_meV_per_atom": 0, "magnetic_order": "none"}, "notes_on_the_results": {"notes": ["The free electrons' plasma energy is 1.75 eV (2.0 across c and 0.9 along c). The plasmon is given for light polarised across c, where the crystal conducts best. That polarisation's ε₁ first rises through zero at 0.39 eV, but with an ε₂ of 20 that is too damped to count as a plasmon. The lowest zero that is sharp, or has little loss, is the plasmon at 11.22 eV.", "Up to 8 eV, the mean ε₂ of the transitions between bands has local peaks of 22 at 1.8 eV and 14 at 3.3 eV. For light polarised across c, the ε₂ of the transitions between bands is already over 1 at 0.3 eV, the lowest energy that is looked at, so no onset is given. A clear window, in which it stays under 1 just above the plasmon, is looked for only where the plasmon lies under 5 eV.", "At 633 nm, by axis, ε is 4.4 + 25i across c and 3.5 + 11i along c. Depending on the polarisation, it reflects 55% across c and 39% along c, a contrast of 15 points by the unrounded values.", "Between 0.5 and 5 eV, a small sphere of it in water absorbs with its most prominent peak at 2.61 eV, where its cross-section for each volume is 20 μm² per μm³ and ε is 0.43 + 11i for the polarisation that absorbs most. By 5 eV that cross-section has risen further, to 73. The sphere's plasmon needs ε₁ near −3.5 and a small ε₂.", "From 3.32 eV to 5.33 eV, ε₁ is negative for one polarisation and positive for another, and that is the widest of several such stretches. But to count as hyperbolic it has to be larger in size than ε₂ in both, and no such range is 0.05 eV wide. Within that stretch it comes nearest at 4.28 eV, where ε is −4.2 + 7.7i across c and 5.6 + 8.3i along c."]}, "run_times": {"this_property": ["r²SCAN single point with independent-particle optics (6 atoms, 450 k-points, 91 bands, k·p interpolation between the k-points): 50 s on 4 vCPUs (AMD EPYC)."]}}